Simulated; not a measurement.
{"formula": "La4CuSi3", "space_group": "Pmm2", "property": "Bader charges", "method": {"name": "r²SCAN, with Bader's analysis of the density", "program": "our DFT code", "known_error": "In our tests on over 100 crystals, our DFT code's and VASP's mean charges of an element differed by 0.01 e in the median, and by about 0.3 e at most, in perchlorates, where our DFT code's match a calculation with all the electrons."}, "notes": ["Sites are numbered by element in the order of the structure's list, and are given only where an element's atoms differ by 0.05 e or more.", "A Bader charge is not an oxidation state: in a salt it's usually smaller, and in an alloy it also counts how the atoms share the space.", "Our own script averages the atoms' charges, and gives any maximum of the density on a bond between two like atoms of a non-metal or metalloid to those atoms.", "Electrons between the atoms, as in an electride, count as an atom's unless the density has a maximum there.", "The remaining notes are on the crystal's structure and ground state.", "r²SCAN can give a metal moments that are too large, or that the real one lacks, and can choose the wrong order."], "caution": "The crystal's structure or ground state is in some doubt; see the notes after the results.", "values": {"mean_charges_e": {"La": 1.2, "Cu": -1.01, "Si": -1.26}, "charges_of_unlike_sites_e": {"La1": 1.16, "La2": 1.26, "La3": 1.23, "La4": 1.14, "Si1": -1.21, "Si2": -1.38, "Si3": -1.2}, "mean_basin_volumes_Å3": {"La": 26.2, "Cu": 23.0, "Si": 26.8}}, "structure": {"cell": {"a": 4.094, "b": 4.453, "c": 11.413}, "sites": [["La", "1a", 0, 0, 0], ["La", "1b", 0, 0.5, 0.5003], ["La", "1c", 0.5, 0, 0.2859], ["La", "1d", 0.5, 0.5, 0.7831], ["Cu", "1a", 0, 0, 0.6924], ["Si", "1b", 0, 0.5, 0.2073], ["Si", "1c", 0.5, 0, 0.5783], ["Si", "1d", 0.5, 0.5, 0.0781]], "relaxed_in": "r²SCAN", "starting_structure": "a calculated one from the Alexandria database"}, "ground_state": {"method": "r²SCAN", "program": "our DFT code", "energy_above_hull_meV_per_atom": 61, "magnetic_order": "ferrimagnetic", "kind_of_order_is_decided_in_this_method": false}, "notes_on_the_results": {"notes": ["The remaining notes are on the crystal's structure and ground state.", "The magnetic order is undecided, since the lowest states are too close to rank with confidence."]}, "run_times": {"this_property": ["Our DFT code, r²SCAN single point with Bader charges (8 atoms, 480 k-points, spin-polarised): 3.4 min on 16 vCPUs (AMD EPYC)."]}}